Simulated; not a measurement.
{"formula": "C12H5Cl5", "space_group": "P-1", "property": "relaxed structure and formation energy", "method": {"name": "r²SCAN+rVV10", "program": "dft", "known_error": "On molecular and organic crystals with hydrogen in our tests, none with a Hubbard U, it put 14 formation energies 0.1 eV per atom below their measured enthalpies, and made volumes 5% too small, on average. Its competing phases and elements may have used any of our builds. Put on one zero, their energies agreed within 0.13 meV per atom in nine of ten, but about one magnetic run in fifty ended in another state."}, "notes": ["The hull is built from a list of measured and predicted phases of these elements, in the same method. Most of those were relaxed by a learned potential and then loosely by DFT, which in a few left the potential's cell as it was.", "The formation energy leaves out zero-point energy, which matters with so much hydrogen.", "The cohesive energy is relative to free atoms, and not to free molecules.", "An organic compound can lie far above the hull and still keep, since its bonds change only over high barriers.", "The groups are judged by their atoms' distances, and leave out bonds to metals.", "A label such as C1 counts that element's sites, in the structure's order.", "The formation energy is relative to graphite, H₂ molecules and Cl₂ molecules.", "Our list of phases has no other structure of this formula, so none was compared.", "In a crystal of molecules, the gap in r²SCAN+rVV10 was typically 35 to 45% narrower than by G₀W₀ in our tests."], "structure": {"cell": {"a": 6.651, "b": 7.866, "c": 11.992, "alpha": 89.87, "beta": 76.73, "gamma": 84.56}, "sites": [["C", "2i", 0.0493, 0.1875, 0.2838], ["C", "2i", 0.0487, 0.2269, 0.4855], ["C", "2i", 0.1399, 0.1183, 0.1666], ["C", "2i", 0.1432, 0.1586, 0.3762], ["C", "2i", 0.1441, 0.677, 0.4974], ["C", "2i", 0.1414, 0.7129, 0.6959], ["C", "2i", 0.1581, 0.2301, 0.075], ["C", "2i", 0.1921, 0.9431, 0.1459], ["C", "2i", 0.2289, 0.1648, 0.9641], ["C", "2i", 0.2386, 0.6472, 0.5882], ["C", "2i", 0.2591, 0.8832, 0.0336], ["C", "2i", 0.2797, -0.0085, 0.9411], ["H", "2i", 0.1178, 0.366, 0.0901], ["H", "2i", 0.1754, 0.8543, 0.2156], ["H", "2i", 0.2162, 0.6893, 0.7667], ["H", "2i", 0.3348, 0.9428, 0.8542], ["H", "2i", 0.388, 0.5732, 0.5745], ["Cl", "2i", 0.1708, 0.199, 0.5964], ["Cl", "2i", 0.2533, 0.3024, 0.8497], ["Cl", "2i", 0.2664, 0.5932, 0.3633], ["Cl", "2i", 0.3155, 0.6656, 0.0061], ["Cl", "2i", 0.3838, 0.0449, 0.357]], "relaxed_in": "r²SCAN+rVV10", "before_relaxation": {"source": "a measured one from the Crystallography Open Database", "space_group": "P-1", "cell": {"a": 6.929, "b": 7.955, "c": 12.056, "alpha": 88.74, "beta": 77.07, "gamma": 82.59}, "sites": [["C", "2i", 0.0447, 0.1894, 0.2824], ["C", "2i", 0.0468, 0.2288, 0.481], ["C", "2i", 0.135, 0.1224, 0.1652], ["C", "2i", 0.1391, 0.165, 0.3726], ["C", "2i", 0.1439, 0.6826, 0.5011], ["C", "2i", 0.1461, 0.7201, 0.6965], ["C", "2i", 0.153, 0.2343, 0.0738], ["C", "2i", 0.1892, 0.9496, 0.1446], ["C", "2i", 0.2243, 0.1711, 0.9648], ["C", "2i", 0.2392, 0.6573, 0.5898], ["C", "2i", 0.2587, 0.8917, 0.0343], ["C", "2i", 0.2784, 0.0001, 0.943], ["H", "2i", 0.114, 0.35, 0.088], ["H", "2i", 0.175, 0.876, 0.206], ["H", "2i", 0.21, 0.701, 0.746], ["H", "2i", 0.322, 0.96, 0.871], ["H", "2i", 0.372, 0.597, 0.577], ["Cl", "2i", 0.1681, 0.202, 0.5909], ["Cl", "2i", 0.2458, 0.3097, 0.8508], ["Cl", "2i", 0.2629, 0.601, 0.3681], ["Cl", "2i", 0.3211, 0.6758, 0.0079], ["Cl", "2i", 0.3783, 0.0587, 0.3521]]}}, "values": {"formation_energy_eV_per_atom": -0.061, "energy_above_hull_meV_per_atom": 226, "cohesive_energy_eV_per_atom": 5.1, "band_gap_eV": 3.62, "gap_is_direct": false, "least_direct_gap_eV": 3.74, "density_g_per_cm3": 1.78, "volume_Å3_per_atom": 13.81, "magnetic_order": "none", "covalent_groups_of_non_metals_per_formula_unit": {"C12H5Cl5": 1}, "dimensions_of_bonding": 0, "is_polar": false, "nearest_neighbours_Å": {"C–H": 1.08, "C–C": 1.38, "C–Cl": 1.71}, "neighbours": {"C1 and C3": "3 C at 1.40 to 1.48 Å", "C2, C4, C5, C9 and C11": "2 C at 1.39 to 1.40 Å (119 to 122° apart) and 1 Cl at 1.71 to 1.73 Å", "C6, C7, C8, C10 and C12": "1 H at 1.08 Å and 2 C at 1.38 to 1.40 Å (C–C–C 118 to 122°)", "H1, H2, H3, H4 and H5": "1 C at 1.08 Å", "Cl1, Cl2, Cl3, Cl4 and Cl5": "1 C at 1.71 to 1.73 Å"}, "lowest_mixture_of_other_formulas": [{"formula": "C", "share_of_atoms": 0.545}, {"formula": "HCl", "space_group": "Cmc2_1", "share_of_atoms": 0.455, "formation_energy_eV_per_atom": -0.632, "structure_is_from": "the Materials Project"}], "energy_above_that_mixture_meV_per_atom": 226}, "measured": ["Measured at 296 K: a = 6.929 Å, b = 7.955 Å, c = 12.056 Å, α = 88.74°, β = 77.07° and γ = 82.59° (Acta Chemica Scandinavica, 1994; COD 1558469). The relaxed volume is 5.4% smaller. In the measured cell, the relaxed fractional coordinates put every atom but H within 0.13 Å of its measured place, and every H within 0.28 Å. A measured place of H is often rough, above all where it was found with X-rays, which hardly see H and put it too near the atom that it is bonded to.", "Measured: volume 14.60 Å³/atom (296 K, diffraction)."], "notes_on_the_results": {"notes": ["DFT reaches this structure both by itself and after a learned potential has taken the relaxation's first steps. No distortion of lower symmetry was looked for, except any that an order of spins or orbitals brings, so the crystal may be unstable against one.", "Its volume ends 5% smaller than in the measured structure from which it began. The calculation leaves out thermal and zero-point expansion.", "The strongest bonds, judged by their lengths, form separate C₁₂H₅Cl₅ groups, and the shortest contact between those is H–H at 2.28 Å. Between atoms other than H it is C–C at 3.30 Å.", "No moments survive from a start with parallel spins.", "The band gap is indirect, from a point near k = (−0.03, 0.27, 0.31) to the zone-boundary point k = (0.5, 0.5, 0.5). The least direct gap lies at a point near k = (0.31, 0.17, 0.5). Here k is in the reciprocal axes of the conventional cell."]}, "run_times": {"relaxation_and_ground_state": ["The learned potential PET-MAD, first guess at the structure, which DFT may not use (44 atoms): 22 s on 4 vCPUs (AMD EPYC).", "r²SCAN+rVV10 single point, 2 runs (44 atoms, 18 k-points, spin-polarised): 13 to 14 s each on 16 vCPUs (AMD EPYC).", "r²SCAN+rVV10 relaxation, 5 runs (44 atoms): from 11 s (18 k-points, 2 steps) to 44 s (72 k-points, 2 steps) on 16 vCPUs, summing to 1.9 min.", "r²SCAN+rVV10 single point with band energies, 2 runs (44 atoms, 18 k-points): 18 s (bands at 52 k-points) and 28 s (bands at 104 k-points) on 16 vCPUs (AMD EPYC).", "Together these used 51 vCPU-minutes."]}}